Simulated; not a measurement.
{"formula": "Li2La2Si3", "space_group": "Cmcm", "property": "Seebeck coefficient against doping and temperature", "of": {"carriers": "holes"}, "method": {"name": "Boltzmann equation at a constant relaxation time, on r²SCAN's bands with spin–orbit coupling", "program": "The DFT code and BoltzTraP2 26.3.1", "known_error": "In our tests on six undoped semimetals at 300 K, it had the wrong sign in four, and missed the measured coefficients by 9 to 177 μV/K. In later tests with the DFT code on ScAs and WSi₂, whose bands overlap by over 1 eV, it had the right signs, and missed their small coefficients by up to 7 μV/K. Our only test on a doped crystal whose bands overlap by over 0.1 eV in r²SCAN was Cu₃SbSe₄, which is really a semiconductor, and there it missed measured coefficients by up to 340 μV/K. Our checks add no k-points between the lines that a note describes, so a value can occasionally be off by several times what they show, above all where many bands cross near an edge, as in a supercell."}, "notes": ["Each mass is that of one parabolic band with as many holes and the same conductivity or Seebeck coefficient. Those are of the holes alone, and count the undoped crystal's own among them.", "The values without an axis are for grains of all orientations side by side.", "While one sign of carrier conducts, the coefficient depends on how the relaxation time changes with energy, and not on its length. The second set of values has scattering in proportion to the density of states, which in doped crystals missed measurements by more, nearly always falling short, and sometimes had the wrong sign. Among undoped semimetals it had the measured sign in CoSi, NbP, NbAs, TaAs and ScAs, but on r²SCAN's bands not in Fe₂VAl.", "Doping only moves the Fermi level in the static crystal's bands, which is crude at 10²¹ per cm³. Phonon drag and polarons are left out, and whether the crystal can be so doped or so heated isn't calculated."], "caution": "Some of these results are doubtful; see the notes after them.", "structure": {"cell": {"a": 4.524, "b": 18.851, "c": 6.927}, "sites": [["Li", "8f", 0, 0.1878, 0.0605], ["La", "4c", 0, 0.3396, 0.25], ["La", "4c", 0, 0.5524, 0.25], ["Si", "4c", 0, 0.7196, 0.25], ["Si", "8f", 0, 0.0563, 0.578]], "relaxed_in": "r²SCAN", "starting_structure": "a calculated one from the Materials Project"}, "values": {"net_doping_per_cm3": [1e+18, 1e+19, 1e+20, 1e+21], "seebeck_coefficient_microvolt_per_K": {"300 K": [-14, -13, -4, 14], "600 K": [-14, -14, -8, 25], "900 K": [-13, -12, -8, 23]}, "seebeck_coefficient_with_scattering_by_density_of_states_microvolt_per_K": {"300 K": [12, 12, 13, 3], "600 K": [16, 16, 16, 0], "900 K": [14, 13, 13, -1]}, "seebeck_coefficient_by_axis_microvolt_per_K": {"a": {"300 K": [-17, -17, -8, 15], "600 K": [-22, -21, -15, 31], "900 K": [-18, -18, -13, 33]}, "b": {"300 K": [0, 2, 20, 8], "600 K": [-3, -2, 7, 17], "900 K": [-13, -12, -7, 13]}, "c": {"300 K": [-14, -14, -8, 17], "600 K": [-12, -11, -7, 23], "900 K": [-7, -7, -4, 17]}}, "conductivity_over_relaxation_time_1e18_per_ohm_m_s": {"300 K": [48, 47, 47, 66], "600 K": [55, 55, 55, 65], "900 K": [62, 62, 62, 66]}, "conductivity_over_relaxation_time_by_axis_1e18_per_ohm_m_s": {"a": {"300 K": [58, 57, 56, 71], "600 K": [67, 66, 65, 75], "900 K": [75, 75, 75, 80]}, "b": {"300 K": [20, 20, 21, 41], "600 K": [27, 27, 28, 37], "900 K": [32, 32, 32, 36]}, "c": {"300 K": [65, 65, 63, 85], "600 K": [72, 72, 71, 83], "900 K": [78, 78, 78, 83]}}, "undoped_seebeck_coefficient_microvolt_per_K": {"300 K": -14, "600 K": -14, "900 K": -13}, "undoped_seebeck_coefficient_with_scattering_by_density_of_states_microvolt_per_K": {"300 K": 12, "600 K": 16, "900 K": 14}, "undoped_seebeck_coefficient_by_axis_microvolt_per_K": {"a": {"300 K": -18, "600 K": -22, "900 K": -18}, "b": {"300 K": 0, "600 K": -3, "900 K": -13}, "c": {"300 K": -14, "600 K": -12, "900 K": -7}}, "undoped_conductivity_over_relaxation_time_1e18_per_ohm_m_s": {"300 K": 48, "600 K": 55, "900 K": 62}, "undoped_conductivity_over_relaxation_time_by_axis_1e18_per_ohm_m_s": {"a": {"300 K": 58, "600 K": 67, "900 K": 75}, "b": {"300 K": 20, "600 K": 27, "900 K": 32}, "c": {"300 K": 65, "600 K": 72, "900 K": 78}}, "undoped_carriers_of_each_sign_per_cm3": {"300 K": 1.7e+20, "600 K": 2.8e+20, "900 K": 4.3e+20}, "fermi_level_below_the_valence_band_top_eV": {"300 K": [0.18, 0.18, 0.19, 0.34], "600 K": [0.19, 0.19, 0.2, 0.34], "900 K": [0.19, 0.2, 0.21, 0.33]}, "conductivity_mass_in_electron_masses": {"300 K": [0.21, 0.21, 0.23, 0.43], "600 K": [0.28, 0.28, 0.3, 0.47], "900 K": [0.38, 0.38, 0.39, 0.54]}, "seebeck_mass_in_electron_masses": {"300 K": [0.9, 0.9, 0.94, 0.57], "600 K": [0.89, 0.89, 0.89, 0.73], "900 K": [0.88, 0.88, 0.87, 0.8]}, "highest_power_factor_over_relaxation_time_1e10_W_per_m_K2_s": {"300 K": 2.3, "600 K": 4.0, "900 K": 3.4}, "doping_at_that_power_factor_per_cm3": {"300 K": 6e+20, "600 K": 1e+21, "900 K": 1e+21}, "seebeck_coefficient_at_that_power_factor_microvolt_per_K": {"300 K": 20, "600 K": 25, "900 K": 23}, "overlap_of_these_bands_eV": 0.32}, "ground_state": {"method": "r²SCAN", "program": "dft", "energy_above_hull_meV_per_atom": 0, "magnetic_order": "none"}, "notes_on_the_results": {"notes": ["The undoped crystal's own electrons and holes change the coefficient by 10 μV/K or more up to 10²⁰ per cm³ at 300 K, up to 10²¹ at 600 K and up to 10²¹ at 900 K, and the second set's often at heavier doping and lower temperature too. Those values, of which some even have their sign reversed, hang on the overlap, and on giving electrons and holes the same relaxation time. r²SCAN can close a real gap.", "The bands have an overlap of 0.32 eV, against an overlap of 0.33 eV without spin–orbit coupling. A narrow gap or an overlap can change much with the method, and these results with it. r²SCAN puts empty f bands too low and filled ones too high, so these results would be unreliable if the narrow f bands of La lay near a band edge, which this calculation doesn't tell.", "Within 0.3 eV of their top, the valence bands have maxima at a point near k = (0.18, 0.11, 0) (4 valleys), at a point near k = (0, 1, 0.1) (2 valleys, 0.07 eV lower), at a point near k = (0, 0.07, 0.13) (2 valleys, 0.07 eV lower), at a point near k = (0, 0.74, 0.33) (4 valleys, 0.14 eV lower) and further off at other points. Here k is in the reciprocal axes of the conventional cell. Valleys with a barrier of under 15 meV between them count as one. Where two bands cross, the interpolation can make the crossing look like a valley.", "The sums count the calculated bands' states within 1.2 eV of the band edges, with BoltzTraP2's limit on the Fermi function's argument (fd._FD_XMAX) set to 60. For the second set, our script finds the mean squared velocity at each energy in bins of 0.005 meV, on up to eight randomly shifted k-meshes.", "BoltzTraP2 interpolated the bands from 1,899 k-points that symmetry leaves distinct, and misses further points near the edges by about 2 meV. The crystal's lattice planes lie up to 9.4 Å apart, so each k-point near a band edge was put on a line of 16 across the zone, at right angles to those planes. As a check, the sums were repeated with lines of half as many, and with a Fourier series that is smoother from one line to the next, and on a coarser mesh of the interpolated bands, each time with other random shifts. That changes the given tables of Seebeck coefficients and conductivities by 5% or less, with a coefficient's size taken as at least 86 μV/K and at most 500.", "If the real crystal has a gap, even HSE06 may leave it too narrow or closed, since the structure was relaxed without one, which can move the bonds that set it.", "The undoped values hang on the overlap, and the coefficient above all on the assumption that electrons and holes have the same relaxation time. At 300, 600 and 900 K the two sets disagree even in its sign, so the bands alone don't settle it.", "The highest power factor is sought among the dopings of 10¹⁷ to 10²¹ per cm³ that give the coefficient the carriers' own sign, and leave the Fermi level within 0.5 eV of the overlap. At 600 and 900 K it is still rising at one of those limits. At 300, 600 and 900 K its coefficient is under 100 μV/K in size, so the carriers' own conduction of heat would leave a poor thermoelectric."]}, "run_times": {"this_property": ["r²SCAN+SOC single point with band energies, 4 runs (14 atoms, 162 k-points): from 26 s (bands at 34 k-points) to 78 s (bands at 265 k-points) on 16 vCPUs (Intel Xeon), summing to 3.7 min.", "r²SCAN+SOC single point with band energies, 5 runs (14 atoms, 162 k-points): from 81 s (bands at 250 k-points) to 5.0 min (bands at 249 k-points) on 16 vCPUs (Intel Xeon), summing to 14 min.", "BoltzTraP2, band interpolation and Boltzmann transport, 4 runs (14 atoms, 13 bands): from 35 s to 99 s (both of those: 1,899 irreducible k-points) on 4 vCPUs (AMD EPYC), summing to 4.0 min.", "BoltzTraP2, band interpolation and search for valleys (14 atoms, 13 bands, 658 irreducible k-points): 10 s on 4 vCPUs (Intel Xeon).", "Together these used 4.9 vCPU-hours."]}}